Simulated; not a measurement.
{"material": "PdCu on SiGe(001)", "family": "metallic compounds on silicon and germanium", "design": {"semiconductor": "SiGe", "face": "(001)", "contact": "PdCu"}, "name": "PdCu on SiGe(001)", "semiconductor": "SiGe", "semiconductor_face": "(001)", "contact": "PdCu", "contact_structure": "relaxed from COD 9008813", "contact_space_group": "Pm-3m", "spin": "none, so any magnetic order is left out", "terminating_element": null, "segregated_element": null, "method": "Periodic cells of alternating semiconductor and contact, each with two interfaces and its own orientation of the contact, which takes the strain. The learned potential PET-MAD chose each cell's endings and arrangement. Our DFT code then relaxed all but the semiconductor's middle in r²SCAN (PAW, 480 eV). A barrier joins r²SCAN's Fermi level to the bulk's HSE06 band edges through the electrostatic potential in that middle, with spin–orbit coupling in the valence edge. It and the interface energy are means of the cell's two interfaces. The interface energy is against the bulk semiconductor and the strained contact, whose strain energy is the learned potential's, at the chemical potentials given, which are in the middle of any range that is left free, and against the pure element for any added atoms. That with no reservoir has each cell at the potentials that favour it least, of those that the two crystals allow. A relaxation has settled once its forces are under 0.12 eV/Å and the next step promises under 0.03 eV, or once they are under 0.35 eV/Å and two steps have gained under 0.03 eV.", "check_against_measurements": {"summary": "This method failed its comparison with measurements on such contacts. Against published barriers of 12 compound contacts on Si and Ge, half of them sputtered nitrides and most with one reading, it was 0.30 eV off (root mean square). The difference between two contacts was 0.36 eV off, which is worse than the 0.26 eV of predicting none, and had the right sign in only 7 of 18 pairs that differ by 0.2 eV or more. Three of the nitrides, including the worst miss, had an amorphous layer at the interface, which the calculation lacks, but it fails without them too. SiGe and interface energies are unchecked. So these values are this method's, and aren't known to be a real contact's.", "properties": {}}, "notes": ["every interface is clean and at 0 K; the search lets the outer 3 to 4 Å of each crystal mix, which for a reactive metal can take up most or all of the contact, as that may be only 11 Å thick", "the search is short and can miss the lowest arrangement, and the barriers have no image lowering or band bending", "the k-mesh is shifted to leave out the zone's centre, so states at a band's very edge aren't sampled; a negative barrier means that the Fermi level lies in the band, and its size is rough", "VASP supplied the band edges' small steps from the k-mesh to the true extrema, and the spin–orbit shift", "SiGe is an ordered crystal, which stands for the alloy with equal parts"], "caution": "Some of these results are doubtful; see the notes after them.", "electron_barrier_eV": 0.7, "hole_barrier_eV": 0.33, "hse06_band_gap_eV": 1.03, "interface_energy_J_per_m2": -0.98, "interface_energy_with_no_reservoir_J_per_m2": -0.8, "values_are": "means over the cells", "cells_without_a_result": 0, "barrier_standard_error_eV": 0.1, "barrier_standard_error_is": "from the difference between a cell's two interfaces", "chemical_potentials_against_the_elements_eV": {"Si": 0.01, "Ge": 0.01, "Pd": -0.13, "Cu": -0.13}, "cells": [{"contact_face": "(100)", "contact_strains_percent": [-1.9, -1.9], "area_angstrom2": 76.9, "formula": "Cu34Ge45Pd47Si49", "electron_barrier_eV": 0.74, "hole_barrier_eV": 0.3, "interface_energy_J_per_m2": -1.01, "rough_electron_barriers_at_the_semiconductors_upper_and_lower_faces_from_the_field_in_its_middle_eV": [0.65, 0.83], "k_mesh": [4, 4, 1], "largest_force_eV_per_angstrom": 0.062, "relaxation_settled": true, "thickest_mixed_layer_angstrom": 5.1, "contact_atoms": 81, "contact_atoms_over_3.6_angstrom_from_the_semiconductors": 19, "structure_from_the_learned_potential": {"lattice_angstrom": [[3.921, 7.841, 0.0], [-7.841, 3.921, 0.0], [-2.895, 0.467, 39.041]], "species": ["Pd", "Pd", "Pd", "Pd", "Pd", "Pd", "Pd", "Pd", "Pd", "Si", "Si", "Si", "Si", "Cu", "Cu", "Cu", "Cu", "Cu", "Cu", "Pd", "Pd", "Cu", "Pd", "Pd", "Pd", "Pd", "Ge", "Ge", "Ge", "Ge", "Pd", "Ge", "Pd", "Pd", "Si", "Si", "Si", "Si", "Si", "Ge", "Ge", "Ge", "Ge", "Ge", "Si", "Si", "Si", "Si", "Si", "Ge", "Ge", "Ge", "Ge", "Ge", "Si", "Si", "Si", "Si", "Si", "Ge", "Ge", "Ge", "Ge", "Ge", "Si", "Si", "Si", "Si", "Si", "Ge", "Ge", "Ge", "Ge", "Ge", "Si", "Si", "Si", "Si", "Si", "Ge", "Ge", "Ge", "Ge", "Ge", "Si", "Si", "Si", "Si", "Si", "Ge", "Ge", "Ge", "Ge", "Ge", "Si", "Si", "Si", "Si", "Si", "Ge", "Ge", "Ge", "Ge", "Ge", "Si", "Si", "Si", "Si", "Si", "Pd", "Pd", "Cu", "Pd", "Pd", "Ge", "Pd", "Pd", "Ge", "Pd", "Ge", "Pd", "Ge", "Si", "Ge", "Pd", "Pd", "Pd", "Cu", "Cu", "Cu", "Cu", "Cu", "Cu", "Cu", "Si", "Si", "Cu", "Si", "Si", "Pd", "Pd", "Pd", "Pd", "Pd", "Pd", "Pd", "Pd", "Pd", "Cu", "Cu", "Cu", "Cu", "Cu", "Cu", "Cu", "Cu", "Cu", "Pd", "Pd", "Pd", "Pd", "Pd", "Pd", "Pd", "Pd", "Pd", "Cu", "Cu", "Cu", "Cu", "Cu", "Cu", "Cu", "Cu", "Cu"], "cartesian_positions_angstrom": [[-4.961, 9.098, -15.494], [-1.024, 3.765, -15.434], [-6.329, 6.36, -15.466], [-3.728, 5.106, -15.276], [1.726, 8.972, -15.268], [-5.088, 2.715, -15.158], [-2.343, 7.746, -15.208], [0.276, 6.499, -15.157], [-3.626, 11.701, -15.12], [-0.35, 8.658, -14.142], [-1.724, 5.565, -14.06], [2.415, 6.8, -13.873], [-5.672, 4.834, -13.752], [0.991, 4.371, -13.854], [-2.834, 3.04, -13.717], [-4.522, 7.251, -13.79], [-3.318, 9.478, -13.452], [-0.414, 2.125, -13.53], [-1.226, 10.347, -12.557], [-1.557, 7.443, -12.467], [-3.616, 5.222, -12.449], [-7.501, 3.954, -12.471], [1.362, 8.41, -12.487], [-0.877, 4.418, -12.099], [-6.251, 6.456, -11.92], [1.822, 5.588, -11.781], [-2.89, 3.061, -11.294], [-3.95, 8.02, -11.537], [-0.06, 1.307, -10.447], [-0.15, 6.433, -10.524], [-5.233, 3.883, -10.418], [-3.879, 6.021, -10.08], [-0.26, 9.012, -10.327], [-3.74, 10.254, -10.444], [-6.028, 5.901, -8.998], [2.103, 5.927, -9.241], [-2.092, 1.856, -9.171], [-1.843, 5.88, -8.898], [-2.02, 9.824, -8.957], [1.924, 4.019, -7.719], [1.935, 7.786, -7.685], [-5.846, 3.944, -7.56], [-1.922, 3.818, -7.68], [-1.96, 7.852, -7.556], [0.021, 7.842, -6.232], [-3.865, 3.92, -6.242], [-3.979, 7.847, -6.253], [-0.027, 0.003, -6.257], [0.008, 3.917, -6.263], [-3.921, 1.96, -4.852], [-3.921, 5.881, -4.852], [-3.921, 9.802, -4.852], [0.0, 1.96, -4.852], [0.0, 5.881, -4.852], [1.96, 5.881, -3.465], [-1.96, 1.96, -3.465], [-1.96, 5.881, -3.465], [-1.96, 9.802, -3.465], [-5.881, 5.881, -3.465], [1.96, 7.841, -2.079], [-1.96, 3.921, -2.079], [-1.96, 7.841, -2.079], [-5.881, 3.921, -2.079], [1.96, 3.921, -2.079], [-3.921, 7.841, -0.693], [0.0, 0.0, -0.693], [0.0, 3.921, -0.693], [0.0, 7.841, -0.693], [-3.921, 3.921, -0.693], [-3.921, 9.802, 0.693], [0.0, 1.96, 0.693], [0.0, 5.881, 0.693], [-3.921, 1.96, 0.693], [-3.921, 5.881, 0.693], [-1.96, 5.881, 2.079], [-1.96, 9.802, 2.079], [-5.881, 5.881, 2.079], [1.96, 5.881, 2.079], [-1.96, 1.96, 2.079], [-1.96, 7.841, 3.465], [-5.881, 3.921, 3.465], [1.96, 3.921, 3.465], [1.96, 7.841, 3.465], [-1.96, 3.921, 3.465], [0.0, 3.921, 4.852], [0.0, 7.841, 4.852], [-3.921, 3.921, 4.852], [-3.921, 7.841, 4.852], [0.0, 0.0, 4.852], [-0.045, 5.881, 6.223], [-3.859, 1.958, 6.256], [-3.966, 5.882, 6.26], [-3.871, 9.796, 6.222], [0.004, 1.96, 6.264], [1.962, 5.859, 7.523], [-1.896, 9.783, 7.64], [-2.009, 5.866, 7.649], [-5.911, 5.902, 7.706], [-1.916, 1.946, 7.713], [1.922, 7.736, 8.986], [-5.899, 3.893, 9.011], [1.928, 4.009, 9.011], [-1.949, 7.813, 9.033], [-1.909, 3.935, 9.078], [-3.947, 8.487, 10.276], [-3.977, 10.919, 10.386], [0.112, 4.668, 10.45], [0.007, 7.092, 10.467], [-3.889, 3.735, 10.494], [-0.768, 9.389, 11.124], [2.029, 8.319, 11.479], [-2.303, 7.197, 11.507], [-6.095, 4.106, 11.55], [-1.62, 3.425, 11.652], [-4.746, 7.326, 12.41], [-3.668, 5.124, 12.45], [-3.369, 9.573, 12.471], [0.128, 1.8, 12.541], [0.748, 4.322, 12.83], [-3.297, 2.157, 13.006], [-0.134, 7.218, 12.976], [2.189, 6.428, 13.198], [-1.458, 5.277, 13.376], [-5.523, 4.289, 13.92], [-2.776, 7.197, 14.188], [-0.985, 2.822, 14.548], [-1.234, 9.656, 14.58], [1.502, 8.457, 14.704], [-5.098, 8.291, 14.613], [-3.841, 10.812, 14.769], [-4.602, 5.949, 15.566], [-2.08, 4.992, 15.633], [-0.62, 7.342, 15.699], [1.688, 6.256, 15.73], [0.684, 3.905, 15.888], [-3.127, 8.771, 16.037], [-5.884, 3.77, 16.145], [-3.365, 2.42, 16.202], [-0.59, 0.959, 16.222], [-1.314, 3.06, 17.346], [-5.18, 8.182, 17.236], [1.265, 8.23, 17.414], [-2.651, 6.851, 17.328], [-6.555, 5.834, 17.342], [-3.986, 10.704, 17.42], [-1.329, 9.45, 17.486], [-0.073, 5.543, 17.451], [-3.848, 4.357, 17.507], [-5.916, 3.742, 18.929], [-3.266, 2.379, 19.048], [-0.592, 1.062, 18.957], [-3.348, 8.745, 19.019], [-0.755, 7.477, 19.047], [1.923, 6.118, 18.977], [-4.583, 6.334, 19.067], [-1.986, 5.032, 19.139], [0.73, 3.683, 19.092], [-1.38, 9.549, 20.49], [1.314, 8.164, 20.394], [-3.93, 10.807, 20.461], [-2.66, 6.972, 20.706], [0.02, 5.602, 20.626], [-5.213, 8.246, 20.708], [-3.995, 4.304, 20.604], [-1.29, 2.999, 20.53], [-6.528, 5.582, 20.608], [-5.979, 3.559, 22.165], [-3.285, 2.219, 21.993], [-0.727, 0.965, 22.006], [-3.268, 9.019, 22.234], [-0.585, 7.654, 22.05], [2.008, 6.362, 22.137], [-4.611, 6.262, 22.193], [-1.997, 4.959, 22.086], [0.656, 3.599, 22.139]]}, "structure_relaxed_in_r2scan": {"lattice_angstrom": [[3.921, 7.841, 0.0], [-7.841, 3.921, 0.0], [-2.899, 0.502, 38.995]], "species": ["Pd", "Pd", "Pd", "Pd", "Pd", "Pd", "Pd", "Pd", "Pd", "Si", "Si", "Si", "Si", "Cu", "Cu", "Cu", "Cu", "Cu", "Cu", "Pd", "Pd", "Cu", "Pd", "Pd", "Pd", "Pd", "Ge", "Ge", "Ge", "Ge", "Pd", "Ge", "Pd", "Pd", "Si", "Si", "Si", "Si", "Si", "Ge", "Ge", "Ge", "Ge", "Ge", "Si", "Si", "Si", "Si", "Si", "Ge", "Ge", "Ge", "Ge", "Ge", "Si", "Si", "Si", "Si", "Si", "Ge", "Ge", "Ge", "Ge", "Ge", "Si", "Si", "Si", "Si", "Si", "Ge", "Ge", "Ge", "Ge", "Ge", "Si", "Si", "Si", "Si", "Si", "Ge", "Ge", "Ge", "Ge", "Ge", "Si", "Si", "Si", "Si", "Si", "Ge", "Ge", "Ge", "Ge", "Ge", "Si", "Si", "Si", "Si", "Si", "Ge", "Ge", "Ge", "Ge", "Ge", "Si", "Si", "Si", "Si", "Si", "Pd", "Pd", "Cu", "Pd", "Pd", "Ge", "Pd", "Pd", "Ge", "Pd", "Ge", "Pd", "Ge", "Si", "Ge", "Pd", "Pd", "Pd", "Cu", "Cu", "Cu", "Cu", "Cu", "Cu", "Cu", "Si", "Si", "Cu", "Si", "Si", "Pd", "Pd", "Pd", "Pd", "Pd", "Pd", "Pd", "Pd", "Pd", "Cu", "Cu", "Cu", "Cu", "Cu", "Cu", "Cu", "Cu", "Cu", "Pd", "Pd", "Pd", "Pd", "Pd", "Pd", "Pd", "Pd", "Pd", "Cu", "Cu", "Cu", "Cu", "Cu", "Cu", "Cu", "Cu", "Cu"], "cartesian_positions_angstrom": [[-4.958, 9.061, -15.487], [-1.047, 3.739, -15.419], [-6.306, 6.33, -15.427], [-3.717, 5.072, -15.27], [1.698, 8.932, -15.264], [-5.072, 2.662, -15.145], [-2.319, 7.708, -15.188], [0.281, 6.466, -15.209], [-3.616, 11.658, -15.12], [-0.353, 8.614, -14.106], [-1.713, 5.545, -14.055], [2.388, 6.794, -13.905], [-5.662, 4.772, -13.742], [1.005, 4.351, -13.863], [-2.842, 2.985, -13.679], [-4.485, 7.219, -13.764], [-3.325, 9.472, -13.463], [-0.419, 2.088, -13.537], [-1.221, 10.31, -12.52], [-1.55, 7.392, -12.428], [-3.607, 5.16, -12.452], [-7.511, 3.937, -12.48], [1.361, 8.387, -12.457], [-0.856, 4.375, -12.127], [-6.251, 6.431, -11.936], [1.857, 5.589, -11.814], [-2.876, 3.028, -11.245], [-3.927, 8.054, -11.507], [-0.101, 1.294, -10.465], [-0.127, 6.34, -10.55], [-5.234, 3.903, -10.431], [-3.88, 6.052, -10.101], [-0.295, 8.98, -10.289], [-3.746, 10.282, -10.419], [-6.041, 5.919, -9.015], [2.091, 5.928, -9.226], [-2.112, 1.872, -9.129], [-1.842, 5.899, -8.897], [-2.026, 9.869, -8.93], [1.918, 4.023, -7.713], [1.926, 7.781, -7.669], [-5.856, 3.96, -7.538], [-1.926, 3.834, -7.673], [-1.951, 7.875, -7.557], [0.015, 7.843, -6.217], [-3.865, 3.927, -6.232], [-3.971, 7.847, -6.258], [-0.036, 0.011, -6.242], [0.006, 3.923, -6.252], [-3.921, 1.96, -4.852], [-3.921, 5.881, -4.852], [-3.921, 9.802, -4.852], [0.0, 1.96, -4.852], [0.0, 5.881, -4.852], [1.96, 5.881, -3.465], [-1.96, 1.96, -3.465], [-1.96, 5.881, -3.465], [-1.96, 9.802, -3.465], [-5.881, 5.881, -3.465], [1.96, 7.841, -2.079], [-1.96, 3.921, -2.079], [-1.96, 7.841, -2.079], [-5.881, 3.921, -2.079], [1.96, 3.921, -2.079], [-3.921, 7.841, -0.693], [0.0, 0.0, -0.693], [0.0, 3.921, -0.693], [0.0, 7.841, -0.693], [-3.921, 3.921, -0.693], [-3.921, 9.802, 0.693], [0.0, 1.96, 0.693], [0.0, 5.881, 0.693], [-3.921, 1.96, 0.693], [-3.921, 5.881, 0.693], [-1.96, 5.881, 2.079], [-1.96, 9.802, 2.079], [-5.881, 5.881, 2.079], [1.96, 5.881, 2.079], [-1.96, 1.96, 2.079], [-1.96, 7.841, 3.465], [-5.881, 3.921, 3.465], [1.96, 3.921, 3.465], [1.96, 7.841, 3.465], [-1.96, 3.921, 3.465], [0.0, 3.921, 4.852], [0.0, 7.841, 4.852], [-3.921, 3.921, 4.852], [-3.921, 7.841, 4.852], [0.0, 0.0, 4.852], [-0.042, 5.884, 6.227], [-3.869, 1.961, 6.245], [-3.953, 5.88, 6.254], [-3.88, 9.8, 6.226], [-0.002, 1.964, 6.247], [1.957, 5.856, 7.527], [-1.904, 9.786, 7.622], [-2.002, 5.876, 7.646], [-5.909, 5.917, 7.669], [-1.923, 1.958, 7.684], [1.914, 7.757, 8.973], [-5.891, 3.913, 8.978], [1.914, 3.999, 9.013], [-1.933, 7.836, 9.038], [-1.894, 3.932, 9.065], [-3.947, 8.488, 10.252], [-3.968, 10.902, 10.325], [0.125, 4.664, 10.46], [0.006, 7.072, 10.482], [-3.879, 3.752, 10.49], [-0.676, 9.378, 11.149], [2.076, 8.258, 11.454], [-2.306, 7.238, 11.535], [-6.084, 4.081, 11.499], [-1.65, 3.421, 11.637], [-4.768, 7.305, 12.391], [-3.681, 5.111, 12.496], [-3.4, 9.594, 12.464], [0.127, 1.802, 12.519], [0.735, 4.299, 12.852], [-3.256, 2.147, 13.051], [-0.142, 7.254, 13.001], [2.143, 6.433, 13.246], [-1.44, 5.284, 13.368], [-5.609, 4.25, 13.888], [-2.782, 7.19, 14.195], [-0.958, 2.808, 14.559], [-1.249, 9.637, 14.597], [1.49, 8.474, 14.753], [-5.098, 8.322, 14.607], [-3.842, 10.787, 14.776], [-4.612, 5.935, 15.538], [-2.032, 5.025, 15.643], [-0.611, 7.329, 15.711], [1.73, 6.274, 15.795], [0.696, 3.886, 15.915], [-3.146, 8.748, 16.037], [-5.868, 3.763, 16.136], [-3.412, 2.421, 16.235], [-0.571, 0.932, 16.185], [-1.328, 3.041, 17.342], [-5.182, 8.182, 17.253], [1.266, 8.246, 17.418], [-2.648, 6.856, 17.351], [-6.571, 5.813, 17.345], [-3.97, 10.715, 17.439], [-1.354, 9.449, 17.501], [-0.071, 5.528, 17.463], [-3.843, 4.365, 17.497], [-5.906, 3.74, 18.932], [-3.267, 2.385, 19.043], [-0.602, 1.07, 18.962], [-3.351, 8.747, 19.039], [-0.747, 7.474, 19.031], [1.918, 6.126, 18.972], [-4.586, 6.322, 19.061], [-1.982, 5.014, 19.127], [0.719, 3.673, 19.08], [-1.363, 9.546, 20.469], [1.308, 8.169, 20.39], [-3.94, 10.819, 20.438], [-2.648, 6.956, 20.69], [0.017, 5.597, 20.615], [-5.231, 8.241, 20.684], [-3.99, 4.293, 20.596], [-1.293, 2.996, 20.53], [-6.537, 5.581, 20.6], [-5.99, 3.557, 22.132], [-3.276, 2.217, 21.998], [-0.731, 0.967, 21.995], [-3.275, 9.012, 22.176], [-0.58, 7.646, 22.029], [2.008, 6.36, 22.112], [-4.612, 6.263, 22.151], [-2.002, 4.949, 22.081], [0.654, 3.6, 22.124]]}}, {"contact_face": "(100)", "contact_strains_percent": [4.0, 4.0], "area_angstrom2": 76.9, "formula": "Cu32Ge45Pd43Si49", "electron_barrier_eV": 0.71, "hole_barrier_eV": 0.32, "interface_energy_J_per_m2": -0.89, "rough_electron_barriers_at_the_semiconductors_upper_and_lower_faces_from_the_field_in_its_middle_eV": [0.81, 0.61], "depth_of_the_deepest_atom_whose_bonding_differs_from_the_bulks_angstrom": 4.2, "k_mesh": [4, 4, 1], "largest_force_eV_per_angstrom": 0.06, "relaxation_settled": true, "thickest_mixed_layer_angstrom": 4.4, "contact_atoms": 75, "contact_atoms_over_3.6_angstrom_from_the_semiconductors": 16, "structure_from_the_learned_potential": {"lattice_angstrom": [[3.921, 7.841, 0.0], [-7.841, 3.921, 0.0], [-0.765, 0.964, 37.854]], "species": ["Cu", "Pd", "Pd", "Pd", "Pd", "Pd", "Pd", "Pd", "Si", "Si", "Ge", "Cu", "Cu", "Pd", "Si", "Pd", "Cu", "Si", "Cu", "Cu", "Pd", "Cu", "Cu", "Si", "Ge", "Pd", "Pd", "Pd", "Ge", "Ge", "Ge", "Pd", "Pd", "Pd", "Pd", "Si", "Si", "Si", "Si", "Si", "Ge", "Ge", "Ge", "Ge", "Ge", "Si", "Si", "Si", "Si", "Si", "Ge", "Ge", "Ge", "Ge", "Ge", "Si", "Si", "Si", "Si", "Si", "Ge", "Ge", "Ge", "Ge", "Ge", "Si", "Si", "Si", "Si", "Si", "Ge", "Ge", "Ge", "Ge", "Ge", "Si", "Si", "Si", "Si", "Si", "Ge", "Ge", "Ge", "Ge", "Ge", "Si", "Si", "Si", "Si", "Si", "Ge", "Ge", "Ge", "Ge", "Ge", "Si", "Si", "Si", "Si", "Si", "Ge", "Ge", "Ge", "Ge", "Ge", "Si", "Si", "Si", "Si", "Si", "Pd", "Pd", "Ge", "Ge", "Pd", "Pd", "Pd", "Pd", "Si", "Ge", "Cu", "Cu", "Pd", "Pd", "Pd", "Pd", "Cu", "Cu", "Pd", "Si", "Ge", "Cu", "Ge", "Cu", "Cu", "Si", "Si", "Pd", "Pd", "Pd", "Pd", "Pd", "Pd", "Pd", "Cu", "Cu", "Cu", "Cu", "Cu", "Cu", "Cu", "Cu", "Cu", "Pd", "Pd", "Pd", "Pd", "Pd", "Pd", "Pd", "Pd", "Cu", "Cu", "Cu", "Cu", "Cu", "Cu", "Cu", "Cu"], "cartesian_positions_angstrom": [[-0.848, 4.155, -15.566], [2.001, 5.528, -15.477], [-2.471, 10.711, -15.442], [-4.534, 6.845, -15.407], [-1.732, 7.621, -15.261], [-3.524, 3.316, -15.273], [1.03, 8.207, -15.214], [0.256, 1.541, -15.117], [3.165, 7.315, -14.549], [-5.277, 4.811, -14.497], [-3.568, 8.84, -14.228], [1.227, 3.623, -13.992], [-2.757, 5.448, -14.029], [-0.179, 5.936, -13.656], [-3.318, 1.873, -13.437], [-1.358, 3.228, -13.249], [-2.874, 10.924, -12.808], [-1.861, 7.394, -12.701], [-1.032, 0.739, -12.681], [-4.327, 7.056, -12.697], [2.479, 5.76, -12.631], [-4.268, 3.968, -12.554], [-6.334, 5.539, -12.553], [0.372, 4.381, -11.919], [0.693, 7.604, -12.024], [-0.944, 9.43, -11.446], [-1.939, 5.16, -11.332], [-0.191, 2.319, -10.812], [-3.836, 9.785, -10.706], [-2.701, 2.792, -10.817], [-4.434, 5.671, -10.698], [-5.704, 7.928, -10.34], [-2.764, 7.576, -10.35], [-6.231, 3.972, -10.307], [2.319, 7.624, -10.139], [-1.743, 9.685, -9.168], [-1.275, 5.818, -9.1], [1.146, 5.87, -9.019], [-6.702, 5.922, -8.839], [-1.391, 1.996, -8.74], [-1.933, 7.761, -7.712], [1.912, 3.98, -7.631], [-5.919, 3.852, -7.682], [-1.901, 4.02, -7.591], [1.951, 7.8, -7.585], [-0.022, 7.857, -6.25], [-3.928, 3.949, -6.303], [-3.91, 7.836, -6.306], [0.001, -0.046, -6.245], [-0.001, 3.932, -6.178], [-3.921, 1.96, -4.852], [-3.921, 5.881, -4.852], [-3.921, 9.802, -4.852], [0.0, 1.96, -4.852], [0.0, 5.881, -4.852], [1.96, 5.881, -3.465], [-1.96, 1.96, -3.465], [-1.96, 5.881, -3.465], [-1.96, 9.802, -3.465], [-5.881, 5.881, -3.465], [1.96, 7.841, -2.079], [-1.96, 3.921, -2.079], [-1.96, 7.841, -2.079], [-5.881, 3.921, -2.079], [1.96, 3.921, -2.079], [-3.921, 7.841, -0.693], [0.0, 0.0, -0.693], [0.0, 3.921, -0.693], [0.0, 7.841, -0.693], [-3.921, 3.921, -0.693], [-3.921, 9.802, 0.693], [0.0, 1.96, 0.693], [0.0, 5.881, 0.693], [-3.921, 1.96, 0.693], [-3.921, 5.881, 0.693], [-1.96, 5.881, 2.079], [-1.96, 9.802, 2.079], [-5.881, 5.881, 2.079], [1.96, 5.881, 2.079], [-1.96, 1.96, 2.079], [-1.96, 7.841, 3.465], [-5.881, 3.921, 3.465], [1.96, 3.921, 3.465], [1.96, 7.841, 3.465], [-1.96, 3.921, 3.465], [0.0, 3.921, 4.852], [0.0, 7.841, 4.852], [-3.921, 3.921, 4.852], [-3.921, 7.841, 4.852], [0.0, 0.0, 4.852], [-0.018, 5.875, 6.222], [-3.899, 1.967, 6.241], [-3.905, 5.875, 6.254], [-3.9, 9.8, 6.25], [-0.032, 1.963, 6.26], [1.937, 5.822, 7.586], [-5.89, 5.843, 7.619], [-1.912, 9.799, 7.642], [-1.94, 5.933, 7.67], [-1.988, 2.002, 7.706], [1.862, 7.779, 8.947], [-5.857, 7.776, 8.976], [-5.929, 3.904, 9.009], [-1.94, 7.887, 9.076], [-1.94, 4.013, 9.108], [3.755, 7.538, 10.372], [-3.949, 7.906, 10.418], [0.02, 7.833, 10.524], [0.085, 3.739, 10.463], [-3.854, 4.584, 10.609], [-5.845, 3.645, 11.506], [-0.278, 1.677, 11.635], [0.852, 5.707, 11.752], [-2.839, 1.748, 11.912], [-1.929, 4.058, 11.892], [-4.28, 9.663, 11.951], [-3.788, 6.388, 12.162], [-1.174, 7.122, 12.585], [-1.8, 9.457, 12.712], [-6.042, 5.748, 12.975], [2.371, 7.826, 13.221], [-5.746, 8.062, 13.796], [-4.186, 4.124, 13.87], [-3.028, 11.269, 14.01], [0.139, 9.078, 14.136], [-0.274, 2.699, 14.167], [0.746, 6.202, 14.14], [-1.553, 5.072, 14.211], [-3.143, 8.383, 14.371], [-4.782, 9.95, 15.147], [-3.468, 6.141, 15.37], [-1.073, 7.221, 15.542], [-1.593, 0.776, 15.594], [-6.065, 5.629, 15.466], [-2.473, 3.109, 15.526], [-1.391, 10.403, 15.614], [0.412, 4.369, 15.729], [-5.116, 7.852, 16.524], [1.254, 6.477, 16.712], [-3.386, 11.437, 16.712], [-4.318, 4.348, 16.853], [-1.576, 5.092, 16.883], [0.17, 9.089, 16.91], [-0.333, 2.421, 16.928], [-2.575, 8.664, 16.985], [-6.046, 5.735, 18.203], [-1.512, 10.412, 18.331], [-2.52, 3.094, 18.341], [2.366, 8.362, 18.309], [-4.48, 9.735, 18.301], [-3.424, 6.507, 18.218], [-0.877, 7.173, 18.259], [0.588, 4.439, 18.241], [-3.289, 11.676, 19.58], [-2.597, 8.491, 19.654], [0.253, 9.058, 19.694], [1.22, 6.45, 19.637], [-5.249, 7.697, 19.641], [-4.293, 4.48, 19.677], [-1.586, 5.157, 19.666], [-0.377, 2.481, 19.657], [-6.106, 5.74, 20.99], [-1.482, 10.386, 20.987], [-2.502, 3.114, 21.026], [2.406, 8.431, 20.944], [-4.4, 9.796, 20.945], [-3.396, 6.462, 21.133], [-0.879, 7.197, 21.1], [0.431, 4.406, 21.06]]}, "structure_relaxed_in_r2scan": {"lattice_angstrom": [[3.921, 7.841, 0.0], [-7.841, 3.921, 0.0], [-0.799, 0.952, 37.837]], "species": ["Cu", "Pd", "Pd", "Pd", "Pd", "Pd", "Pd", "Pd", "Si", "Si", "Ge", "Cu", "Cu", "Pd", "Si", "Pd", "Cu", "Si", "Cu", "Cu", "Pd", "Cu", "Cu", "Si", "Ge", "Pd", "Pd", "Pd", "Ge", "Ge", "Ge", "Pd", "Pd", "Pd", "Pd", "Si", "Si", "Si", "Si", "Si", "Ge", "Ge", "Ge", "Ge", "Ge", "Si", "Si", "Si", "Si", "Si", "Ge", "Ge", "Ge", "Ge", "Ge", "Si", "Si", "Si", "Si", "Si", "Ge", "Ge", "Ge", "Ge", "Ge", "Si", "Si", "Si", "Si", "Si", "Ge", "Ge", "Ge", "Ge", "Ge", "Si", "Si", "Si", "Si", "Si", "Ge", "Ge", "Ge", "Ge", "Ge", "Si", "Si", "Si", "Si", "Si", "Ge", "Ge", "Ge", "Ge", "Ge", "Si", "Si", "Si", "Si", "Si", "Ge", "Ge", "Ge", "Ge", "Ge", "Si", "Si", "Si", "Si", "Si", "Pd", "Pd", "Ge", "Ge", "Pd", "Pd", "Pd", "Pd", "Si", "Ge", "Cu", "Cu", "Pd", "Pd", "Pd", "Pd", "Cu", "Cu", "Pd", "Si", "Ge", "Cu", "Ge", "Cu", "Cu", "Si", "Si", "Pd", "Pd", "Pd", "Pd", "Pd", "Pd", "Pd", "Cu", "Cu", "Cu", "Cu", "Cu", "Cu", "Cu", "Cu", "Cu", "Pd", "Pd", "Pd", "Pd", "Pd", "Pd", "Pd", "Pd", "Cu", "Cu", "Cu", "Cu", "Cu", "Cu", "Cu", "Cu"], "cartesian_positions_angstrom": [[-0.821, 4.195, -15.565], [2.046, 5.535, -15.479], [-2.433, 10.723, -15.408], [-4.499, 6.847, -15.414], [-1.719, 7.64, -15.267], [-3.503, 3.375, -15.272], [1.095, 8.242, -15.154], [0.296, 1.532, -15.126], [3.206, 7.299, -14.526], [-5.271, 4.86, -14.448], [-3.549, 8.827, -14.177], [1.248, 3.636, -14.011], [-2.724, 5.479, -14.013], [-0.148, 5.948, -13.648], [-3.335, 1.932, -13.41], [-1.337, 3.242, -13.301], [-2.877, 10.935, -12.765], [-1.87, 7.386, -12.683], [-1.054, 0.766, -12.688], [-4.352, 7.024, -12.698], [2.501, 5.768, -12.6], [-4.264, 4.005, -12.537], [-6.38, 5.544, -12.51], [0.398, 4.358, -11.935], [0.68, 7.634, -12.029], [-0.998, 9.412, -11.463], [-1.893, 5.122, -11.359], [-0.257, 2.368, -10.798], [-3.841, 9.768, -10.639], [-2.756, 2.776, -10.75], [-4.407, 5.64, -10.652], [-5.71, 7.913, -10.32], [-2.79, 7.546, -10.362], [-6.269, 3.999, -10.262], [2.312, 7.616, -10.154], [-1.759, 9.686, -9.164], [-1.294, 5.811, -9.108], [1.129, 5.86, -9.008], [-6.797, 5.913, -8.793], [-1.388, 1.977, -8.677], [-1.94, 7.744, -7.693], [1.913, 3.967, -7.632], [-5.931, 3.857, -7.663], [-1.924, 4.024, -7.589], [1.939, 7.757, -7.581], [-0.031, 7.855, -6.235], [-3.93, 3.949, -6.284], [-3.914, 7.836, -6.287], [-0.015, -0.052, -6.234], [-0.015, 3.93, -6.184], [-3.921, 1.96, -4.852], [-3.921, 5.881, -4.852], [-3.921, 9.802, -4.852], [0.0, 1.96, -4.852], [0.0, 5.881, -4.852], [1.96, 5.881, -3.465], [-1.96, 1.96, -3.465], [-1.96, 5.881, -3.465], [-1.96, 9.802, -3.465], [-5.881, 5.881, -3.465], [1.96, 7.841, -2.079], [-1.96, 3.921, -2.079], [-1.96, 7.841, -2.079], [-5.881, 3.921, -2.079], [1.96, 3.921, -2.079], [-3.921, 7.841, -0.693], [0.0, 0.0, -0.693], [0.0, 3.921, -0.693], [0.0, 7.841, -0.693], [-3.921, 3.921, -0.693], [-3.921, 9.802, 0.693], [0.0, 1.96, 0.693], [0.0, 5.881, 0.693], [-3.921, 1.96, 0.693], [-3.921, 5.881, 0.693], [-1.96, 5.881, 2.079], [-1.96, 9.802, 2.079], [-5.881, 5.881, 2.079], [1.96, 5.881, 2.079], [-1.96, 1.96, 2.079], [-1.96, 7.841, 3.465], [-5.881, 3.921, 3.465], [1.96, 3.921, 3.465], [1.96, 7.841, 3.465], [-1.96, 3.921, 3.465], [0.0, 3.921, 4.852], [0.0, 7.841, 4.852], [-3.921, 3.921, 4.852], [-3.921, 7.841, 4.852], [0.0, 0.0, 4.852], [-0.012, 5.878, 6.212], [-3.89, 1.966, 6.232], [-3.91, 5.872, 6.248], [-3.902, 9.801, 6.246], [-0.021, 1.96, 6.257], [1.937, 5.84, 7.581], [-5.885, 5.843, 7.617], [-1.909, 9.788, 7.616], [-1.938, 5.937, 7.637], [-1.977, 1.988, 7.689], [1.863, 7.788, 8.964], [-5.859, 7.788, 8.959], [-5.932, 3.884, 9.003], [-1.954, 7.884, 9.046], [-1.898, 4.012, 9.072], [3.762, 7.49, 10.386], [-3.947, 7.892, 10.382], [-0.014, 7.859, 10.506], [0.119, 3.755, 10.465], [-3.823, 4.566, 10.53], [-5.814, 3.721, 11.52], [-0.281, 1.68, 11.605], [0.829, 5.738, 11.752], [-2.876, 1.752, 11.935], [-1.917, 4.028, 11.898], [-4.286, 9.617, 11.97], [-3.781, 6.332, 12.105], [-1.182, 7.146, 12.573], [-1.811, 9.482, 12.654], [-6.044, 5.82, 12.928], [2.344, 7.813, 13.145], [-5.738, 8.069, 13.833], [-4.192, 4.16, 13.92], [-3.039, 11.298, 14.007], [0.091, 9.07, 14.176], [-0.272, 2.711, 14.163], [0.755, 6.215, 14.148], [-1.563, 5.105, 14.205], [-3.108, 8.392, 14.365], [-4.76, 9.948, 15.143], [-3.453, 6.171, 15.42], [-1.073, 7.217, 15.572], [-1.563, 0.765, 15.499], [-6.079, 5.637, 15.444], [-2.474, 3.114, 15.523], [-1.383, 10.41, 15.603], [0.366, 4.38, 15.719], [-5.135, 7.86, 16.53], [1.282, 6.471, 16.708], [-3.376, 11.416, 16.718], [-4.351, 4.352, 16.859], [-1.589, 5.092, 16.901], [0.193, 9.103, 16.915], [-0.357, 2.413, 16.931], [-2.586, 8.657, 16.992], [-6.059, 5.753, 18.188], [-1.498, 10.394, 18.338], [-2.518, 3.097, 18.339], [2.38, 8.345, 18.316], [-4.482, 9.746, 18.306], [-3.434, 6.511, 18.235], [-0.872, 7.186, 18.255], [0.569, 4.431, 18.232], [-3.26, 11.668, 19.584], [-2.598, 8.503, 19.665], [0.262, 9.073, 19.716], [1.211, 6.432, 19.63], [-5.264, 7.714, 19.626], [-4.306, 4.471, 19.672], [-1.586, 5.161, 19.664], [-0.379, 2.475, 19.664], [-6.104, 5.743, 20.991], [-1.462, 10.387, 21.03], [-2.502, 3.136, 21.048], [2.411, 8.417, 20.942], [-4.407, 9.805, 20.946], [-3.401, 6.465, 21.101], [-0.872, 7.209, 21.101], [0.41, 4.397, 21.077]]}}, {"contact_face": "(100)", "contact_strains_percent": [-7.0, -7.0], "area_angstrom2": 61.5, "formula": "Cu31Ge31Pd41Si35", "electron_barrier_eV": 0.66, "hole_barrier_eV": 0.37, "interface_energy_J_per_m2": -1.03, "rough_electron_barriers_at_the_semiconductors_upper_and_lower_faces_from_the_field_in_its_middle_eV": [0.38, 0.94], "depth_of_the_deepest_atom_whose_bonding_differs_from_the_bulks_angstrom": 5.6, "k_mesh": [4, 4, 1], "largest_force_eV_per_angstrom": 0.07, "relaxation_settled": true, "thickest_mixed_layer_angstrom": 4.8, "contact_atoms": 72, "contact_atoms_over_3.6_angstrom_from_the_semiconductors": 21, "structure_from_the_learned_potential": {"lattice_angstrom": [[7.841, 0.0, 0.0], [0.0, 7.841, 0.0], [1.289, -0.274, 37.492]], "species": ["Pd", "Pd", "Pd", "Pd", "Pd", "Pd", "Pd", "Pd", "Si", "Si", "Si", "Cu", "Cu", "Cu", "Cu", "Cu", "Cu", "Cu", "Pd", "Pd", "Pd", "Ge", "Si", "Ge", "Ge", "Pd", "Pd", "Pd", "Pd", "Pd", "Ge", "Si", "Si", "Si", "Si", "Ge", "Ge", "Ge", "Ge", "Si", "Si", "Si", "Si", "Ge", "Ge", "Ge", "Ge", "Si", "Si", "Si", "Si", "Ge", "Ge", "Ge", "Ge", "Si", "Si", "Si", "Si", "Ge", "Ge", "Ge", "Ge", "Si", "Si", "Si", "Si", "Ge", "Ge", "Ge", "Ge", "Si", "Si", "Si", "Si", "Ge", "Ge", "Ge", "Ge", "Si", "Si", "Si", "Si", "Pd", "Pd", "Pd", "Pd", "Ge", "Ge", "Ge", "Pd", "Pd", "Cu", "Pd", "Si", "Cu", "Pd", "Pd", "Cu", "Cu", "Cu", "Cu", "Cu", "Cu", "Si", "Si", "Pd", "Pd", "Pd", "Pd", "Pd", "Pd", "Pd", "Pd", "Cu", "Cu", "Cu", "Cu", "Cu", "Cu", "Cu", "Cu", "Pd", "Pd", "Pd", "Pd", "Pd", "Pd", "Pd", "Pd", "Cu", "Cu", "Cu", "Cu", "Cu", "Cu", "Cu", "Cu"], "cartesian_positions_angstrom": [[6.354, 0.228, -16.447], [2.438, 4.133, -16.398], [0.481, 2.214, -16.323], [0.472, 6.079, -16.307], [6.387, 4.15, -16.219], [4.452, 6.046, -16.186], [2.461, 0.241, -16.136], [4.43, 2.262, -16.122], [2.42, 5.981, -14.946], [0.358, 0.234, -14.965], [2.385, 2.321, -14.855], [4.595, 0.226, -14.567], [0.466, 4.131, -14.414], [6.532, 1.97, -14.417], [6.554, 6.357, -14.367], [5.856, 4.159, -13.723], [4.226, 5.986, -13.478], [4.24, 2.278, -13.381], [1.81, 5.651, -12.679], [7.677, 0.332, -12.691], [1.68, 2.576, -12.583], [5.177, 0.105, -12.128], [7.803, 4.334, -11.939], [3.795, 4.116, -11.84], [2.173, 0.091, -11.783], [6.232, 2.611, -11.606], [5.75, 5.582, -11.446], [3.745, 1.73, -10.691], [0.285, 6.495, -10.498], [1.93, 4.097, -10.21], [7.802, 1.211, -10.163], [5.618, 1.962, -9.19], [2.014, 1.906, -9.092], [6.23, 5.93, -9.13], [1.59, 5.922, -8.742], [5.916, 3.924, -7.764], [5.869, 7.863, -7.708], [1.931, 3.843, -7.574], [2.032, 0.057, -7.523], [3.969, 3.938, -6.292], [3.988, -0.01, -6.216], [-0.05, 3.89, -6.257], [-0.012, 0.036, -6.247], [3.921, 5.881, -4.852], [3.921, 1.96, -4.852], [0.0, 5.881, -4.852], [0.0, 1.96, -4.852], [5.881, 1.96, -3.465], [5.881, 5.881, -3.465], [1.96, 1.96, -3.465], [1.96, 5.881, -3.465], [5.881, 3.921, -2.079], [5.881, 0.0, -2.079], [1.96, 3.921, -2.079], [1.96, 0.0, -2.079], [0.0, 0.0, -0.693], [0.0, 3.921, -0.693], [3.921, 0.0, -0.693], [3.921, 3.921, -0.693], [0.0, 1.96, 0.693], [0.0, 5.881, 0.693], [3.921, 1.96, 0.693], [3.921, 5.881, 0.693], [1.96, 5.881, 2.079], [1.96, 1.96, 2.079], [5.881, 5.881, 2.079], [5.881, 1.96, 2.079], [1.96, 0.0, 3.465], [1.96, 3.921, 3.465], [5.881, 0.0, 3.465], [5.881, 3.921, 3.465], [3.921, 3.921, 4.852], [3.921, 0.0, 4.852], [7.841, 3.921, 4.852], [7.841, 0.0, 4.852], [3.938, 5.915, 6.232], [3.96, 1.929, 6.219], [7.841, 5.887, 6.238], [7.82, 1.952, 6.22], [5.922, 6.662, 7.511], [5.939, 1.179, 7.556], [1.926, 1.895, 7.618], [1.934, 5.945, 7.664], [4.046, 1.77, 8.817], [4.183, 5.901, 8.886], [7.608, 2.345, 8.963], [7.374, 5.392, 9.005], [1.938, 3.918, 8.985], [5.506, 3.772, 9.227], [1.831, -0.005, 9.173], [3.658, 3.824, 10.792], [1.709, 5.744, 10.831], [1.762, 1.964, 10.908], [7.802, 7.827, 10.96], [7.76, 3.854, 11.022], [5.689, 6.007, 11.007], [5.737, 1.841, 10.999], [3.6, 7.811, 11.025], [7.602, 5.684, 12.516], [5.721, 3.934, 12.521], [3.745, 5.707, 12.529], [7.739, 2.082, 12.549], [3.672, 2.027, 12.569], [1.757, 3.839, 12.618], [5.676, 7.816, 12.634], [1.776, 7.751, 12.682], [7.641, 7.796, 14.091], [3.74, 7.79, 14.138], [5.701, 1.887, 14.194], [5.69, 5.885, 14.228], [1.764, 5.874, 14.229], [1.773, 1.851, 14.282], [3.745, 3.879, 14.319], [7.646, 3.883, 14.379], [5.673, 3.879, 15.999], [3.75, 1.897, 15.987], [5.713, 7.807, 16.0], [3.732, 5.856, 15.987], [1.796, 3.876, 16.0], [7.64, 1.858, 15.99], [1.749, 7.78, 16.022], [7.65, 5.901, 15.993], [3.741, 3.876, 17.738], [1.776, 1.91, 17.719], [3.741, 7.794, 17.691], [1.778, 5.834, 17.725], [7.649, 3.875, 17.66], [5.695, 1.914, 17.714], [7.644, 7.798, 17.787], [5.692, 5.841, 17.719], [5.749, 3.866, 19.462], [3.778, 1.87, 19.428], [5.628, 7.809, 19.475], [3.771, 5.878, 19.44], [1.722, 3.875, 19.406], [7.612, 1.985, 19.449], [1.828, 7.794, 19.419], [7.628, 5.769, 19.436]]}, "structure_relaxed_in_r2scan": {"lattice_angstrom": [[7.841, 0.0, 0.0], [0.0, 7.841, 0.0], [1.283, -0.29, 37.448]], "species": ["Pd", "Pd", "Pd", "Pd", "Pd", "Pd", "Pd", "Pd", "Si", "Si", "Si", "Cu", "Cu", "Cu", "Cu", "Cu", "Cu", "Cu", "Pd", "Pd", "Pd", "Ge", "Si", "Ge", "Ge", "Pd", "Pd", "Pd", "Pd", "Pd", "Ge", "Si", "Si", "Si", "Si", "Ge", "Ge", "Ge", "Ge", "Si", "Si", "Si", "Si", "Ge", "Ge", "Ge", "Ge", "Si", "Si", "Si", "Si", "Ge", "Ge", "Ge", "Ge", "Si", "Si", "Si", "Si", "Ge", "Ge", "Ge", "Ge", "Si", "Si", "Si", "Si", "Ge", "Ge", "Ge", "Ge", "Si", "Si", "Si", "Si", "Ge", "Ge", "Ge", "Ge", "Si", "Si", "Si", "Si", "Pd", "Pd", "Pd", "Pd", "Ge", "Ge", "Ge", "Pd", "Pd", "Cu", "Pd", "Si", "Cu", "Pd", "Pd", "Cu", "Cu", "Cu", "Cu", "Cu", "Cu", "Si", "Si", "Pd", "Pd", "Pd", "Pd", "Pd", "Pd", "Pd", "Pd", "Cu", "Cu", "Cu", "Cu", "Cu", "Cu", "Cu", "Cu", "Pd", "Pd", "Pd", "Pd", "Pd", "Pd", "Pd", "Pd", "Cu", "Cu", "Cu", "Cu", "Cu", "Cu", "Cu", "Cu"], "cartesian_positions_angstrom": [[6.35, 0.248, -16.52], [2.435, 4.166, -16.479], [0.494, 2.244, -16.347], [0.486, 6.109, -16.281], [6.368, 4.184, -16.166], [4.456, 6.081, -16.2], [2.476, 0.257, -16.064], [4.42, 2.274, -16.143], [2.462, 5.939, -14.948], [0.313, 0.279, -15.003], [2.396, 2.408, -14.88], [4.703, 0.232, -14.581], [0.457, 4.135, -14.435], [6.504, 2.03, -14.492], [6.568, 6.383, -14.342], [5.848, 4.183, -13.658], [4.241, 6.016, -13.444], [4.231, 2.26, -13.391], [1.853, 5.557, -12.696], [7.682, 0.483, -12.734], [1.707, 2.612, -12.61], [5.176, 0.1, -12.13], [7.789, 4.336, -11.94], [3.811, 4.104, -11.808], [2.208, 0.049, -11.843], [6.185, 2.636, -11.576], [5.746, 5.57, -11.356], [3.728, 1.702, -10.683], [0.322, 6.582, -10.684], [1.881, 4.072, -10.168], [7.851, 1.323, -10.244], [5.613, 1.952, -9.19], [2.024, 1.862, -9.052], [6.456, 5.899, -9.009], [1.165, 5.864, -8.663], [5.901, 3.892, -7.745], [5.876, 7.848, -7.713], [1.932, 3.821, -7.561], [1.973, -0.017, -7.555], [3.962, 3.939, -6.276], [3.953, -0.016, -6.241], [-0.063, 3.886, -6.235], [-0.037, 0.037, -6.238], [3.921, 5.881, -4.852], [3.921, 1.96, -4.852], [0.0, 5.881, -4.852], [0.0, 1.96, -4.852], [5.881, 1.96, -3.465], [5.881, 5.881, -3.465], [1.96, 1.96, -3.465], [1.96, 5.881, -3.465], [5.881, 3.921, -2.079], [5.881, 0.0, -2.079], [1.96, 3.921, -2.079], [1.96, 0.0, -2.079], [0.0, 0.0, -0.693], [0.0, 3.921, -0.693], [3.921, 0.0, -0.693], [3.921, 3.921, -0.693], [0.0, 1.96, 0.693], [0.0, 5.881, 0.693], [3.921, 1.96, 0.693], [3.921, 5.881, 0.693], [1.96, 5.881, 2.079], [1.96, 1.96, 2.079], [5.881, 5.881, 2.079], [5.881, 1.96, 2.079], [1.96, 0.0, 3.465], [1.96, 3.921, 3.465], [5.881, 0.0, 3.465], [5.881, 3.921, 3.465], [3.921, 3.921, 4.852], [3.921, 0.0, 4.852], [7.841, 3.921, 4.852], [7.841, 0.0, 4.852], [3.992, 5.899, 6.246], [4.014, 1.94, 6.231], [7.811, 5.882, 6.235], [7.786, 1.957, 6.228], [5.934, 6.669, 7.57], [5.953, 1.165, 7.625], [1.913, 1.877, 7.602], [1.94, 5.929, 7.619], [4.04, 1.899, 8.779], [4.164, 5.858, 8.884], [7.59, 2.355, 9.014], [7.407, 5.433, 9.026], [1.933, 3.914, 8.958], [5.553, 3.824, 9.335], [1.808, -0.028, 9.153], [3.629, 3.819, 10.805], [1.712, 5.754, 10.874], [1.75, 1.975, 10.923], [7.836, 7.842, 10.98], [7.841, 3.893, 10.998], [5.701, 6.124, 10.971], [5.704, 1.72, 10.966], [3.551, 7.825, 10.99], [7.589, 5.665, 12.545], [5.75, 3.92, 12.452], [3.774, 5.735, 12.521], [7.691, 2.146, 12.553], [3.689, 2.012, 12.58], [1.754, 3.843, 12.65], [5.637, 7.842, 12.696], [1.795, 7.734, 12.699], [7.637, 7.813, 14.04], [3.729, 7.799, 14.188], [5.691, 1.918, 14.24], [5.684, 5.876, 14.238], [1.769, 5.869, 14.241], [1.764, 1.866, 14.261], [3.757, 3.891, 14.263], [7.639, 3.896, 14.435], [5.618, 3.897, 16.017], [3.73, 1.952, 15.988], [5.761, 7.806, 15.98], [3.736, 5.814, 15.989], [1.852, 3.866, 15.997], [7.649, 1.812, 15.991], [1.702, 7.8, 16.006], [7.639, 5.966, 15.99], [3.734, 3.882, 17.801], [1.77, 1.916, 17.719], [3.74, 7.802, 17.597], [1.774, 5.845, 17.689], [7.647, 3.885, 17.567], [5.691, 1.919, 17.688], [7.646, 7.806, 17.838], [5.693, 5.855, 17.713], [5.785, 3.874, 19.405], [3.78, 1.822, 19.392], [5.574, 7.819, 19.429], [3.761, 5.94, 19.401], [1.651, 3.899, 19.369], [7.604, 2.044, 19.405], [1.888, 7.79, 19.389], [7.644, 5.726, 19.39]]}}], "notes_on_the_results": {"notes": ["at hole barriers under 0.13 eV the Fermi level is inside r²SCAN's own valence band, whose holes may hold the barrier up", "in all of its cells the two crystals have mixed, so the interface isn't abrupt: the barrier there is that of the mixed layer found, and not of the contact's own crystal and face, and the interface energy includes the heat of that reaction, as far as this thin cell and short search let it go", "the search could add or remove atoms at the chemical potentials given, as if from a reservoir, and the interface energy includes what that gained; had the two crystals been their only source, with pure elements left over, the same cells would give −0.80 J/m², or less if those elements reacted in turn"]}, "run_times": ["structure search with the learned potential PET-MAD, 6 runs (106 to 228 atoms): 563 to 1,136 s each on 16 vCPUs (AMD EPYC).", "r²SCAN relaxation in our DFT code, 3 runs (138 to 175 atoms): 196 to 302 s each on 16 vCPUs (AMD EPYC, Intel Xeon).", "r²SCAN single point in our DFT code (175 atoms): 1,178 s on 60 vCPUs (Intel Xeon).", "r²SCAN single point in our DFT code (169 atoms): 263 s on 60 vCPUs (Intel Xeon).", "r²SCAN single point in our DFT code (138 atoms): 368 s on 16 vCPUs (Intel Xeon)."]}